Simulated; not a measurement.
{"formula": "NiPdAl2", "space_group": "P4/mmm", "property": "plasma frequency and Fermi velocity", "method": {"name": "r²SCAN", "program": "The DFT code and BoltzTraP2 26.3.1", "known_error": "In our tests on 28 metals, its plasma frequencies missed the measured ones by 13% in the median and were mostly too high, most of all in the magnets Fe and FeSn, at 1.7 and 2.6 times the measured."}, "notes": ["BoltzTraP2 interpolated the bands from 858 irreducible k-points. The sums over the Fermi surface are at 300 K, without spin–orbit coupling. The plasma frequency is Drude's, unscreened. All electrons are taken to have one mean free path λ, which isn't calculated. Correlations that make electrons heavier are left out."], "caution": "The crystal's structure or ground state is in some doubt; see the notes after the results.", "values": {"plasma_frequency_eV": 7.41, "rms_fermi_velocity_1e5_m_per_s": 8.79, "resistivity_times_mean_free_path_1e-16_ohm_m2": 8.03, "lowest_plasma_frequency_eV": 7.37, "highest_plasma_frequency_eV": 7.43, "resistivity_times_mean_free_path_along_best_axis_1e-16_ohm_m2": 7.86, "resistivity_times_mean_free_path_along_worst_axis_1e-16_ohm_m2": 8.4}, "structure": {"cell": {"a": 4.184, "c": 2.986}, "sites": [["Ni", "1a", 0, 0, 0], ["Pd", "1c", 0.5, 0.5, 0], ["Al", "2e", 0, 0.5, 0.5]], "relaxed_in": "r²SCAN", "starting_structure": "a calculated one from the Open Quantum Materials Database"}, "ground_state": {"method": "r²SCAN", "program": "dft", "energy_above_hull_meV_per_atom": 63, "magnetic_order": "none"}, "notes_on_the_results": {"notes": ["The plasma frequency is 7.43 eV in the ab plane and 7.37 along c, with a root mean square of 7.41. On their own k-mesh, these sums have 0.36 states per eV and atom at the Fermi level.", "The resistivity times λ is 7.86 × 10⁻¹⁶ Ω m² in the ab plane and 8.40 along c, with a harmonic mean of 8.03.", "The remaining notes are on the crystal's structure and ground state.", "Another structure of this formula, one from Alexandria in space group P4/mmm too but with its atoms arranged differently, lies 35 meV per atom below the crystal."]}, "run_times": {"this_property": ["r²SCAN single point with band energies, 5 runs (4 atoms, 800 k-points): from 4 s (bands at 150 k-points) to 10 s (bands at 320 k-points) on 4 vCPUs, summing to 35 s.", "BoltzTraP2, band interpolation and Boltzmann transport, 3 runs (4 atoms, 3 bands): from 7 s (336 irreducible k-points) to 12 s (858 irreducible k-points) on 4 vCPUs (AMD EPYC), summing to 29 s.", "Together these used 4.3 vCPU-minutes."]}}